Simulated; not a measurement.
{"material": "amorphous SiO₂/largely crystalline HfO₂ with an oxide layer of 50% Bi and 50% Sn, at 3.6×10¹⁴ cations/cm²", "family": "thinner and thicker dipole layers between amorphous silica and largely crystalline hafnia", "design": {"dopant": "Bi", "codopant": "Sn", "share": 50, "cations": 4}, "added_cations_1e14_per_cm2": {"Bi": 1.81, "Sn": 1.81}, "method": "Learned potentials made this structure. NEP89 quenched the two films, and PET-MAD relaxed them, and then, with every mass set to 25 u, melted the middle of the stack at 5000 K, held it at 3200 K for 4.5 ps, cooled it to 1400 K in 9 ps and then to 100 K, and relaxed it. r²SCAN at 500 eV (PAW, Γ point, dipole correction) then relaxed it for up to 12 steps, towards 0.12 eV/Å. Atoms tagged 0 stayed where the potentials put them, and those tagged 2 moved as one body. The undoped stacks' and crystalline oxides' values were calculated beforehand in the DFT code, with the same PAW files. A threshold shift is the vacuum step of a blank, which is the same stack with a layer of HfO₂, less this stack's. The blank's layer has as many cations as this one. What HSE06 adds to the blank is taken from a blank with eight. No cell was tested for whether bonds still join the silica to the hafnia.", "check_against_measurements": "At this dose the method failed its check. With La, Al and Y, mean shifts from the blank were 0.165 V off, where predicting no shift gives 0.166, though the three came out in the measured order. From the stack with no layer, which wasn't the check's zero, they were 0.05 V off. The measured values were interpolated or scaled from other doses, and the other elements and quantities are unchecked at this one. No measured shift was compared for Bi. No measured shift was compared for Sn.", "limits": "There is no silicon channel, gate metal or fixed charge, and the layer was put at the interface by hand. The potentials have no explicit long-range electrostatics. PET-MAD's energies favour large dipoles more than r²SCAN's do, so it probably exaggerates differences between layers. The slab's free faces can set its gap. The melt's height is fixed by an assumed volume for each oxide, which the added thickness mostly repeats.", "note": "This is one small glass. Its step scatters from glass to glass by 0.6 to 1.2 V, depending on the layer, so only the mean of many is a prediction. A state's shares are as the DFT code divides it among the atoms, and another division would give other shares.", "zero_of_the_shifts": "The blank only adds HfO₂ to HfO₂, which should shift nothing, yet its vacuum step lies 0.21 ± 0.05 V from that of the stack with no layer, for an unknown cause. So the zero of these shifts is unsure by about that much, and those from the blank were mostly more negative than the measured ones. This layer's mean shift is negative from the blank and positive from the stack with no layer, so the calculation doesn't show which way it moves a threshold.", "threshold_shift_of_all_cells_V": {"mean": -0.192, "standard_error": 0.061, "cells": 123, "mean_from_the_stack_with_no_layer": 0.01}, "r2SCAN": {"vacuum_step_hafnia_less_silica_eV": -0.147, "slab_gap_eV": 3.773, "highest_filled_state_shares": {"Si": 0.0, "O": 0.95, "Hf": 0.05, "Sn": 0.0, "Bi": 0.0}, "lowest_empty_state_shares": {"Si": 0.04, "O": 0.58, "Hf": 0.06, "Sn": 0.32, "Bi": 0.01}, "threshold_shift_V": -1.431, "largest_force_left_eV_per_angstrom": 0.089, "dopants": {"Bi": {"effective_coordination_number": 3.12, "oxygen_bond_angstrom": 2.116, "share_of_its_oxygens_on_Si": 0.57, "share_of_its_oxygens_on_Hf": 0.29}, "Sn": {"effective_coordination_number": 4.51, "oxygen_bond_angstrom": 2.001, "share_of_its_oxygens_on_Si": 0.33, "share_of_its_oxygens_on_Hf": 0.56}}, "Si_O_Si_bridges": 44, "oxygens_on_one_Si": 9, "O_O_bonds": 0}, "structure_from_the_learned_potentials": {"cell_angstrom": [10.5, 10.5, 28.0], "elements": "Si O O O O Si O Si O O O O O O O O Si O O O O Si Si O Si Si Si Si O O O O O O O O O Si O O O Si Si O O O Si O Si Si Si Si O O Si O O O O O O O Si Si O O Si Si O Si O O O O O O O Hf O O O O O O Hf Hf Hf Hf Hf Hf Hf O O Hf Hf Hf Hf Hf Hf Hf Hf Hf Hf O O O O O Hf O O O Hf O O Hf O O O O O O O O O O O O O Hf O O Hf O O O O O Hf O O O O O O O Sn O Bi Bi Sn O O O O", "tags": "00000110011001011111111110001000100000011011111001110100100101001111111022111212111212111222212111111221221221112122111222122212221122221112211211111111111", "positions_angstrom": [[9.438, 1.567, 7.336], [3.667, 6.087, 7.496], [10.252, 8.343, 5.716], [7.912, 2.169, 7.489], [0.241, 3.894, 8.617], [10.388, 8.122, 12.338], [5.519, 6.889, 15.391], [0.986, 3.529, 7.244], [6.335, 0.138, 7.25], [5.77, 6.487, 12.038], [6.166, 4.477, 10.326], [3.45, 8.221, 9.019], [4.907, 9.695, 5.359], [1.786, 2.128, 10.296], [9.073, 8.654, 8.215], [9.923, 4.28, 13.51], [9.446, 5.335, 12.333], [2.702, 0.968, 12.532], [10.369, 4.99, 11.026], [2.654, 9.392, 14.539], [1.42, 7.8, 12.683], [6.694, 6.084, 10.787], [6.836, 1.414, 13.047], [9.584, 6.841, 12.941], [9.72, 4.714, 9.563], [6.342, 1.71, 7.606], [2.511, 9.424, 8.429], [1.383, 8.343, 5.919], [10.129, 9.504, 13.139], [2.467, 2.821, 7.366], [5.47, 8.047, 7.299], [5.261, 2.635, 6.79], [7.004, 2.388, 11.721], [9.355, 0.16, 6.555], [1.267, 4.969, 6.57], [10.402, 2.577, 6.48], [9.43, 6.233, 8.956], [3.481, 10.419, 5.77], [10.253, 1.352, 8.73], [1.67, 10.191, 9.557], [5.362, 6.42, 9.413], [2.72, 5.62, 6.249], [2.606, 2.345, 11.708], [8.466, 3.646, 9.716], [6.186, 2.135, 9.204], [3.776, 8.584, 17.209], [0.679, 3.22, 13.772], [7.583, 8.795, 5.97], [6.082, 9.27, 6.435], [7.036, 3.073, 10.274], [2.471, 7.903, 13.925], [9.012, 7.678, 9.539], [2.229, 6.995, 5.485], [10.287, 0.761, 11.26], [9.071, 9.065, 6.626], [2.196, 9.582, 5.2], [0.044, 1.699, 13.764], [1.453, 8.596, 7.525], [3.56, 4.339, 5.582], [7.551, 7.37, 10.186], [3.37, 10.364, 7.411], [3.33, 5.772, 11.189], [4.518, 7.212, 8.308], [3.714, 2.834, 6.269], [8.247, 0.634, 13.016], [7.93, 5.315, 11.758], [9.83, 0.561, 12.815], [4.23, 6.224, 12.451], [1.697, 3.402, 12.537], [0.722, 0.958, 9.962], [4.034, 2.95, 11.318], [3.457, 1.497, 5.34], [0.263, 9.846, 20.773], [3.767, 2.073, 20.981], [5.553, 5.978, 18.627], [0.147, 0.967, 17.038], [1.656, 3.476, 15.096], [7.266, 0.6, 22.362], [5.498, 3.529, 19.142], [7.262, 9.846, 20.775], [7.278, 8.544, 17.211], [5.305, 4.098, 15.776], [1.926, 3.376, 19.095], [5.514, 7.007, 22.793], [7.233, 4.713, 18.63], [3.765, 0.599, 22.361], [8.999, 2.094, 17.577], [7.197, 10.094, 18.541], [1.952, 7.335, 17.402], [2.014, 8.438, 21.258], [9.015, 3.191, 21.277], [9.013, 4.565, 22.747], [2.016, 1.75, 22.797], [9.059, 7.364, 17.563], [5.515, 8.437, 21.257], [0.285, 10.046, 18.574], [1.734, 2.339, 17.267], [5.882, 2.077, 16.337], [3.353, 4.829, 15.391], [3.794, 4.68, 18.671], [3.827, 9.991, 18.665], [7.264, 5.857, 22.372], [3.764, 5.857, 22.372], [7.512, 0.844, 16.864], [9.014, 7.006, 22.793], [5.513, 9.811, 22.724], [5.548, 8.754, 19.132], [2.012, 4.565, 22.746], [5.515, 3.189, 21.278], [3.554, 5.974, 17.052], [8.962, 5.97, 19.014], [1.967, 8.698, 19.082], [0.264, 5.856, 22.371], [3.843, 7.639, 13.111], [3.762, 4.597, 20.792], [0.265, 0.6, 22.361], [5.374, 0.676, 18.146], [8.975, 0.67, 18.978], [0.234, 8.649, 17.134], [0.263, 4.598, 20.791], [5.514, 4.565, 22.746], [7.265, 4.599, 20.791], [7.648, 5.957, 16.865], [0.265, 2.075, 20.982], [9.017, 9.81, 22.726], [2.013, 7.006, 22.791], [3.416, 3.428, 17.055], [3.764, 7.321, 20.976], [0.263, 7.32, 20.974], [9.015, 8.436, 21.258], [2.009, 5.948, 18.937], [8.963, 3.42, 19.184], [2.016, 3.189, 21.278], [9.015, 1.749, 22.799], [7.264, 7.32, 20.975], [7.266, 2.075, 20.983], [0.078, 3.474, 17.25], [0.225, 6.188, 17.147], [0.228, 4.864, 18.724], [5.517, 1.75, 22.8], [2.015, 9.812, 22.726], [4.129, 5.081, 13.597], [9.055, 8.695, 19.104], [3.76, 9.845, 20.773], [10.0, 8.225, 10.731], [5.603, 0.357, 12.9], [3.905, 0.257, 13.897], [2.218, 6.812, 15.127], [3.989, 4.404, 9.812], [6.798, 5.329, 14.961], [5.5, 7.466, 17.286], [7.41, 3.356, 17.116], [4.202, 1.206, 15.571], [2.218, 0.7, 18.404], [6.67, 2.169, 14.468]]}, "structure_after_r2SCAN": {"cell_angstrom": [10.5, 10.5, 28.0], "elements": "Si O O O O Si O Si O O O O O O O O Si O O O O Si Si O Si Si Si Si O O O O O O O O O Si O O O Si Si O O O Si O Si Si Si Si O O Si O O O O O O O Si Si O O Si Si O Si O O O O O O O Hf O O O O O O Hf Hf Hf Hf Hf Hf Hf O O Hf Hf Hf Hf Hf Hf Hf Hf Hf Hf O O O O O Hf O O O Hf O O Hf O O O O O O O O O O O O O Hf O O Hf O O O O O Hf O O O O O O O Sn O Bi Bi Sn O O O O", "tags": "00000110011001011111111110001000100000011011111001110100100101001111111022111212111212111222212111111221221221112122111222122212221122221112211211111111111", "positions_angstrom": [[9.438, 1.567, 7.336], [3.667, 6.087, 7.496], [10.252, 8.343, 5.716], [7.912, 2.169, 7.489], [0.241, 3.894, 8.617], [10.25, 8.18, 12.284], [5.208, 7.109, 15.14], [0.986, 3.529, 7.244], [6.335, 0.138, 7.25], [5.662, 6.48, 11.943], [6.134, 4.469, 10.262], [3.45, 8.221, 9.019], [4.907, 9.695, 5.359], [1.743, 2.156, 10.229], [9.073, 8.654, 8.215], [9.752, 4.279, 13.438], [9.351, 5.374, 12.285], [2.609, 1.011, 12.429], [10.318, 5.018, 11.018], [2.557, 9.471, 14.353], [1.314, 7.954, 12.447], [6.611, 6.104, 10.694], [6.719, 1.495, 13.019], [9.529, 6.864, 12.918], [9.708, 4.717, 9.55], [6.342, 1.71, 7.606], [2.511, 9.424, 8.429], [1.383, 8.343, 5.919], [9.934, 9.515, 13.14], [2.467, 2.821, 7.366], [5.47, 8.047, 7.299], [5.261, 2.635, 6.79], [6.954, 2.419, 11.674], [9.355, 0.16, 6.555], [1.267, 4.969, 6.57], [10.402, 2.577, 6.48], [9.43, 6.233, 8.956], [3.481, 10.419, 5.77], [10.253, 1.352, 8.73], [1.666, 10.192, 9.556], [5.385, 6.404, 9.359], [2.72, 5.62, 6.249], [2.515, 2.405, 11.654], [8.457, 3.646, 9.691], [6.164, 2.128, 9.189], [3.488, 8.822, 16.958], [0.526, 3.254, 13.669], [7.583, 8.795, 5.97], [6.082, 9.27, 6.435], [7.021, 3.087, 10.237], [2.37, 8.017, 13.68], [8.951, 7.674, 9.507], [2.229, 6.995, 5.485], [10.241, 0.755, 11.251], [9.071, 9.065, 6.626], [2.196, 9.582, 5.2], [-0.037, 1.72, 13.714], [1.453, 8.596, 7.525], [3.56, 4.339, 5.582], [7.478, 7.385, 10.103], [3.37, 10.364, 7.411], [3.254, 5.844, 10.914], [4.518, 7.212, 8.308], [3.714, 2.834, 6.269], [8.148, 0.742, 13.044], [7.857, 5.378, 11.674], [9.717, 0.585, 12.797], [4.074, 6.316, 12.228], [1.553, 3.436, 12.445], [0.702, 0.946, 9.965], [3.951, 3.03, 11.327], [3.457, 1.497, 5.34], [-0.053, 10.136, 20.514], [3.451, 2.362, 20.722], [5.261, 6.254, 18.373], [-0.146, 1.245, 16.806], [1.468, 3.584, 14.975], [6.95, 0.89, 22.103], [5.215, 3.799, 18.872], [6.946, 10.136, 20.516], [6.961, 8.821, 16.945], [5.056, 4.348, 15.557], [1.623, 3.672, 18.838], [5.198, 7.297, 22.534], [6.946, 5.0, 18.379], [3.449, 0.888, 22.101], [8.708, 2.37, 17.344], [6.91, 10.356, 18.309], [1.655, 7.587, 17.171], [1.698, 8.727, 20.998], [8.699, 3.48, 21.018], [8.696, 4.854, 22.487], [1.699, 2.04, 22.538], [8.762, 7.649, 17.295], [5.198, 8.727, 20.998], [-0.011, 10.324, 18.315], [1.45, 2.608, 17.047], [5.562, 2.345, 16.224], [3.123, 5.021, 15.193], [3.507, 4.934, 18.438], [3.522, 10.245, 18.414], [6.947, 6.146, 22.113], [3.448, 6.147, 22.112], [7.2, 1.116, 16.675], [8.697, 7.296, 22.533], [5.197, 10.101, 22.465], [5.242, 9.022, 18.875], [1.696, 4.854, 22.487], [5.199, 3.479, 21.019], [3.256, 6.196, 16.834], [8.66, 6.271, 18.755], [1.67, 8.971, 18.82], [-0.052, 6.146, 22.111], [3.716, 7.77, 12.812], [3.446, 4.887, 20.533], [-0.051, 0.89, 22.101], [5.065, 0.957, 17.948], [8.689, 0.954, 18.746], [-0.055, 8.925, 16.881], [-0.053, 4.888, 20.532], [5.198, 4.855, 22.487], [6.948, 4.889, 20.532], [7.345, 6.241, 16.613], [-0.052, 2.365, 20.723], [8.701, 10.099, 22.466], [1.697, 7.296, 22.532], [3.215, 3.614, 16.868], [3.448, 7.61, 20.716], [-0.053, 7.61, 20.715], [8.698, 8.726, 20.998], [1.69, 6.241, 18.695], [8.662, 3.715, 18.928], [1.7, 3.479, 21.018], [8.699, 2.039, 22.54], [6.948, 7.61, 20.715], [6.95, 2.364, 20.724], [-0.215, 3.752, 16.997], [-0.074, 6.461, 16.876], [-0.083, 5.147, 18.462], [5.201, 2.039, 22.54], [1.699, 10.102, 22.467], [3.85, 5.211, 13.376], [8.733, 8.984, 18.83], [3.443, 10.135, 20.513], [9.854, 8.294, 10.703], [5.539, 0.376, 12.833], [3.825, 0.335, 13.789], [2.03, 6.925, 14.84], [3.98, 4.338, 9.718], [6.544, 5.569, 14.73], [5.214, 7.728, 17.023], [7.138, 3.644, 16.865], [3.948, 1.392, 15.401], [1.92, 0.957, 18.157], [6.413, 2.341, 14.345]]}, "run_times": ["melt and quench of 2 cells with the learned potential PET-MAD, 64 runs (155 atoms): 1,879 to 5,284 s each on 4 vCPUs (AMD EPYC, Intel Xeon).", "r²SCAN relaxation, 128 runs (155 atoms): 81 to 1,087 s each on 16 vCPUs (AMD EPYC, Intel Xeon).", "HSE06 single point, 4 runs (155 atoms): 502 to 830 s each on 16 vCPUs (AMD EPYC, Intel Xeon)."]}